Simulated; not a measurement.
{"step": "As–H → bare As + H in a nearby bond", "site": "a dangling bond on As, backed by two Ga and one As", "place": "1.2 Å into the GaAs from interface 1, the upper As-terminated (001) face of GaAs under Al₂O₃", "stack": "Al₂O₃ on As-terminated GaAs(001)", "series": ["H that leaves one passivated site, to end in a nearby bond (at H105, a dangling bond on As, backed by two Ga and one As) in a stack of Al₂O₃ on As-terminated GaAs(001), by the charge", "the step X–H → bare X + H in a nearby bond (X is the site's own atom), at the dangling bonds in a stack of Al₂O₃ on As-terminated GaAs(001)"], "model": "The clean cell has 242 atoms and is 11.3 × 11.3 Å in the plane. It repeats 19 Å of GaAs and 12 Å of amorphous Al₂O₃, with no vacuum. The cell is a periodic stack of 19 Å of GaAs(001), at its own r²SCAN lattice in the plane, and 12 Å of amorphous Al₂O₃, of about 3.1 g/cm³. The channel's two faces have 12 As–Al and 4 As–H bonds, and 4 As–As between their own atoms. The film has just enough oxygen to close every shell. The learned potentials NEP89 and PET-MAD melted the film and cooled it over about 110 ps, with restraints that kept the faces' chosen bonds, the layers and a small dipole, and kept it from crystallising. It was chosen from several such quenches for a clean gap and a weak field in the channel, in r²SCAN. r²SCAN made and undid 24 defects in it, to let it settle, and relaxed its atoms and its period. A real interface has many local structures, and this is only one model. Its faces' As was allowed to bond to the film's metal but not to O, which sets a large dipole. Eight As atoms there are threefold. In HSE06 the film's bands, and probably its defects' levels with them, lie 1.0 eV lower against the channel than on a cation-terminated (001) face, and the barrier for electrons is 0.4 eV in place of 1.4. Measured barriers are nearer the latter.", "method": "Plane-wave PAW DFT in our DFT code, with waves that fade out about a cutoff of 510 eV and end at 561, the one k-point (¼, ¼, ¼) and 0.01 eV of Gaussian smearing. A model of springs sketched routes for this step, with its possible partners and the sides from which they meet. A learned potential followed those, and proposed 4 routes. The meta-GGA r²SCAN took a single point at each one's top, and relaxed the ends of each, with all atoms free in a fixed lattice. It ran a climbing-image nudged elastic band of five inner images on 3 of them, and the one with about the lowest top is given, with a preference for the named bonds and for low ends. The screened hybrid HSE06 then relaxed that route's ends and band again. The values in the double range-separated hybrid HISS are single points on HSE06's structures. The values in the GGA RPBE are single points on r²SCAN's structures. The periodic images of each stage's fitted dipole are removed by this study's own model of layered dielectrics. Every functional's start, top and end were solved with a search for lower electronic states. This is one step at one site of one model, and another mechanism can be lower. The energies have no vibrations, tunnelling or temperature.", "known_errors": "Against 10 measured activation energies of H₂'s reaction with dangling bonds and of the H's loss, with zero-point terms, HSE06 was 0.35 eV off on average (16% of their size). That missed our marks, but beat predicting no change between like cases. The others' mean misses were: HISS 0.36 eV (17%), r²SCAN 0.39 eV (18%). At the Si and Ge of a channel, its barriers counted from H₂ in the gas were on average 0.33 eV too low (21%), and its energies to free an H atom 0.48 eV too high (18%). Some of the measured barriers count from H₂ dissolved in the oxide, which could move that first error by 0.1 eV (6%) either way. Those are all in Si, SiGe, SiC or SiO₂, and no other material's, passivant's or step's energy was checked. In 162 cases drawn at random, a wider search from another seed found a top over 0.1 eV lower in r²SCAN for 11, by up to 1.05 eV (65% of its barrier). In 124 cases, VASP's r²SCAN barrier on the same structures differed by 0.01 eV on average (0.9%).", "notes": ["In HSE06 H243 ends on As98 alone, and not midway in a bond.", "In HSE06 the program warned that an end may lie above its minimum, which would make the barrier from it too low.", "In HSE06 the path from the start has to climb at least 1.34 eV out of a well past the top, which is more than its barrier. So no rate is given that way.", "In HSE06 the path passes a well of at least 1.34 eV, so it is more than one step, and only one of its tops was climbed.", "In HSE06 the path dips at least 0.99 eV under its end on that side of the top, so the barrier from that dip is higher.", "In r²SCAN another route's end, with the products placed otherwise, lies 0.74 eV under this one's, so the barrier from there is that much higher.", "The two paths differ in whether Ga90–As98 and Ga90–H243 change, so some of the functionals' spread may come from that."], "conventions": "The reaction energy is the end's less the start's. Each is this route's own local minimum, with the reactants or the products side by side, and their lowest form can lie well under it. Atoms keep their numbers in the clean stack, but for added ones and the site's own H, which follow those, and z runs across the layers. Each near atom is given in one periodic image, so a bond may cross the cell's edge. An IAO charge is an atom's charge in our DFT code's intrinsic atomic orbitals.", "bonds_in_HSE06": {"broken": ["As99–H243", "Al180–O194", "O215–Al223"], "formed": ["As98–H243"]}, "barrier_eV": {"HSE06": 1.13, "HISS": 1.27, "r²SCAN": 1.03, "RPBE": 0.96}, "reverse_barrier_eV": {"HSE06": 0.68, "HISS": 0.72, "r²SCAN": 0.62, "RPBE": 0.67}, "reaction_energy_eV": {"HSE06": 0.46, "HISS": 0.54, "r²SCAN": 0.41, "RPBE": 0.3}, "agreement_of_the_functionals": {"spread_of_the_barrier": "0.31 eV, or 27% of HSE06's barrier", "all_give_the_reaction_energy_one_sign": true}, "paths": {"HSE06": {"distance_along_it_angstrom": [0.0, 1.76, 3.14, 4.36, 5.49, 7.13, 8.38], "uncorrected_energy_eV": [0.0, 1.14, 0.62, -0.52, 0.44, 0.82, 0.46], "lengths_angstrom": {"Ga90–As98": [2.52, 2.52, 2.47, 2.45, 2.48, 2.6, 2.7], "Ga90–H243": [4.73, 3.75, 3.25, 3.34, 3.12, 2.67, 2.34], "As98–H243": [3.13, 1.78, 2.25, 2.52, 2.34, 1.55, 1.53], "As99–H243": [1.51, 1.66, 1.57, 1.52, 1.55, 2.16, 3.01], "Al180–O194": [2.09, 2.1, 2.1, 2.36, 2.14, 2.13, 2.68], "O215–Al223": [2.2, 2.24, 2.28, 2.51, 2.32, 2.29, 2.62]}}, "r²SCAN": {"distance_along_it_angstrom": [0.0, 0.82, 1.7, 2.87, 3.87, 5.21, 6.33], "uncorrected_energy_eV": [0.0, 0.22, 1.03, 0.57, 0.74, 0.49, 0.42], "lengths_angstrom": {"Ga90–As98": [2.52, 2.48, 2.48, 2.45, 2.49, 2.65, 3.17], "Ga90–H243": [4.72, 4.42, 3.84, 3.17, 2.88, 2.48, 1.95], "As98–H243": [3.15, 2.71, 2.04, 1.88, 1.76, 1.52, 1.56], "As99–H243": [1.52, 1.51, 1.57, 1.7, 1.69, 2.75, 3.14], "Al180–O194": [2.12, 2.12, 2.13, 2.17, 2.63, 2.63, 2.68], "O215–Al223": [2.26, 2.28, 2.28, 2.39, 2.61, 2.63, 2.66]}}}, "hydrogen's_vibrations_in_r²SCAN": {"moving_atoms_with_all_others_held": ["H243"], "harmonic_modes_per_cm": {"start": [515, 592, 2135], "top": ["477i", 523, 1734], "end": [480, 608, 1911]}, "zero_point_energy_to_add_eV": {"barrier": {"H": -0.061, "D": -0.043}, "reverse_barrier": {"H": -0.046, "D": -0.033}, "reaction_energy": {"H": -0.015, "D": -0.011}}}, "rates": {"about": "Estimates as (kT/h) exp(−barrier/kT), with any zero-point term above, and with no entropy or tunnelling. They are for atoms that already lie as at that end, so the supply of a reactant isn't in them. A barrier under 0.15 eV has none, nor has a path with no top between its ends, or an end that is held or that lies over a dip. The isotope ratio is from the harmonic partition functions of the modes above. An error of 0.1 eV is a factor of 18 at 125 °C, and of 6 at 400 °C.", "forward at 125 °C": {"log10_per_second": {"r²SCAN": 0.7, "RPBE": 1.5}, "spread_in_decades": 0.8, "rate_over_that_with_D_for_every_moving_H": 1.9}, "forward at 400 °C": {"log10_per_second": {"r²SCAN": 5.9, "RPBE": 6.4}, "spread_in_decades": 0.5, "rate_over_that_with_D_for_every_moving_H": 1.6}, "reverse at 125 °C": {"log10_per_second": {"r²SCAN": 5.7, "RPBE": 5.0}, "spread_in_decades": 0.7, "rate_over_that_with_D_for_every_moving_H": 1.7}, "reverse at 400 °C": {"log10_per_second": {"r²SCAN": 8.8, "RPBE": 8.5}, "spread_in_decades": 0.3, "rate_over_that_with_D_for_every_moving_H": 1.5}}, "electrons_in_HSE06": {"gap of GaAs, eV": 1.25, "start": {"iao_charges": {"H243": -0.03, "As99": 0.14, "Ga90": 0.07, "As98": -0.16}}, "top": {"iao_charges": {"H243": 0.05, "As99": -0.06, "Ga90": 0.06, "As98": -0.09}, "localised orbitals over the valence edge of GaAs": [{"eV": 1.65, "spin": "both", "filling": 0.0, "largest_shares": {"As99": 0.25, "As98": 0.25, "H106": 0.05, "H243": 0.04}}]}, "end": {"iao_charges": {"H243": 0.04, "As99": -0.1, "Ga90": 0.1, "As98": -0.01}, "localised orbitals over the valence edge of GaAs": [{"eV": 1.61, "spin": "both", "filling": 0.0, "largest_shares": {"Ga95": 0.07, "Ga90": 0.07, "As99": 0.07, "As98": 0.05}}]}}, "ends_in_HSE06": {"start": [{"atom": "H243", "bonds_angstrom": {"As99": 1.512}}, {"atom": "As99", "bonds_angstrom": {"H243": 1.512, "As98": 2.495, "Ga91": 2.531, "Ga92": 2.54}, "bond_angles_degrees": [100.1, 103.2, 111.1, 111.6, 113.1, 116.1]}, {"atom": "Ga90", "bonds_angstrom": {"As82": 2.471, "As81": 2.471, "As98": 2.517, "As97": 2.537}, "bond_angles_degrees": [99.3, 100.8, 103.6, 111.4, 121.3, 121.7]}, {"atom": "As98", "bonds_angstrom": {"Ga95": 2.476, "As99": 2.495, "Ga90": 2.517}, "bond_angles_degrees": [98.6, 98.8, 102.7]}], "end": [{"atom": "H243", "bonds_angstrom": {"As98": 1.534}}, {"atom": "As99", "bonds_angstrom": {"As98": 2.507, "Ga91": 2.529, "Ga92": 2.56}, "bond_angles_degrees": [101.1, 101.4, 103.1]}, {"atom": "Ga90", "bonds_angstrom": {"As82": 2.446, "As97": 2.452, "As81": 2.46}, "bond_angles_degrees": [104.4, 107.8, 129.3]}, {"atom": "As98", "bonds_angstrom": {"H243": 1.534, "As99": 2.507}, "bond_angles_degrees": [93.1]}]}, "near_atoms_in_HSE06_angstrom": {"start": {"H243": [-1.34, 1.02, 0.1], "As99": [-0.87, 0.75, -1.31], "As98": [0.89, -0.96, -0.88], "O139": [0.04, -0.65, 2.51], "Al210": [-1.25, 0.58, 2.5], "O238": [-0.57, 2.16, 1.94], "Al128": [1.79, -0.63, 2.83], "O212": [-2.44, -0.69, 2.33], "Al119": [1.14, 2.23, 2.4], "Ga95": [2.69, 0.0, -2.29], "Ga92": [0.03, 2.86, -2.4], "Ga91": [-2.92, -0.28, -2.4], "Ga90": [-0.01, -2.82, -2.32], "O183": [-0.07, -3.34, 1.97], "O112": [2.68, -2.08, 2.12], "As84": [1.49, 1.5, -3.81], "As81": [-1.45, -1.55, -3.87], "H106": [3.14, -3.21, -0.58], "Al206": [-1.62, 3.75, 2.09], "O168": [-4.4, 0.79, 1.39], "O133": [-3.24, 3.01, 1.65], "As97": [-0.94, -4.71, -0.91], "As100": [0.89, 4.89, -1.16], "Ga76": [0.0, -0.01, -5.14], "As85": [4.23, -1.43, -3.62], "As82": [1.45, -4.13, -3.82], "Ga77": [2.88, -2.75, -5.2], "Ga89": [-2.7, 5.65, -2.39], "Ga74": [0.03, 5.69, -5.16], "Al223": [-3.31, -0.2, 8.18], "O194": [-3.51, -1.86, 8.66], "O215": [-3.58, 0.19, 10.33], "Al180": [-3.58, -1.78, 10.75]}, "top, those over 0.1 Å from the start": {"H243": [0.0, 0.0, 0.0], "As99": [-0.99, 0.86, -1.02], "As98": [1.0, -1.08, -0.99], "Ga91": [-2.87, -0.28, -2.31], "Ga90": [-0.06, -2.91, -2.36]}, "end, those over 0.1 Å from the start": {"H243": [0.71, -0.95, -2.6], "As99": [-0.99, 0.74, -0.77], "As98": [0.83, -0.97, -1.08], "O139": [0.08, -0.66, 2.37], "Al210": [-1.22, 0.59, 2.15], "O238": [-0.5, 2.26, 1.89], "Ga95": [2.83, 0.12, -2.27], "Ga92": [-0.1, 2.67, -2.2], "Ga91": [-2.82, -0.24, -2.21], "Ga90": [-0.21, -3.08, -2.39], "As97": [-0.99, -4.84, -0.87], "Al223": [-3.28, -0.23, 7.99], "O194": [-3.47, -1.86, 8.39], "O215": [-3.58, 0.13, 10.57], "Al180": [-3.58, -1.73, 11.06]}}, "other_routes_in_r²SCAN": ["Its top lies 0.07 eV over the given one's.", "Its top lies 0.08 eV over the given one's."], "run_times": ["r²SCAN relaxation in our DFT code (242 atoms): 146 s on 16 vCPUs (AMD EPYC).", "r²SCAN single point with a search for lower states in our DFT code, 4 runs (242 atoms): 100 to 219 s each on 32 vCPUs (AMD EPYC, Intel Xeon).", "sketches of the reaction's routes from a model of springs: 4 s on 2 vCPUs (AMD EPYC).", "searches for saddles and their ends with a learned potential, and not DFT (242 atoms): 15 s on one shared H100.", "r²SCAN single point in our DFT code, 4 runs (242 atoms): 66 to 158 s each on 16 vCPUs (AMD EPYC, Intel Xeon, Intel Xeon 6975P-C).", "r²SCAN relaxation of a reaction's end in our DFT code, 8 runs (242 atoms): 129 to 233 s each on 16 vCPUs (AMD EPYC, Intel Xeon, Intel Xeon 6975P-C).", "r²SCAN elastic band in our DFT code, 3 runs (242 atoms): 872 to 1,183 s each on 32 vCPUs (AMD EPYC 9755).", "HSE06 relaxation in our DFT code (242 atoms): 32 s on one H200.", "HSE06 single point with a search for lower states in our DFT code (242 atoms): 48 s on one H200.", "HSE06 relaxation of a reaction's end in our DFT code, 2 runs (242 atoms): 230 to 891 s each on 32 vCPUs (AMD EPYC).", "HSE06 elastic band in our DFT code (242 atoms): 186 s on one H100.", "HSE06 single point with a search for lower states in our DFT code, 3 runs (242 atoms): 888 to 2,948 s each on 32 vCPUs (AMD EPYC, Intel Xeon).", "HISS single point with a search for lower states in our DFT code, 3 runs (242 atoms): 1,335 to 1,846 s each on 32 vCPUs (AMD EPYC, Intel Xeon).", "HISS single point with a search for lower states in our DFT code (242 atoms): 74 s on one H200.", "RPBE single point with a search for lower states in our DFT code, 4 runs (242 atoms): 90 to 131 s each on 32 vCPUs (AMD EPYC).", "r²SCAN displacements of hydrogen in our DFT code, 3 runs (242 atoms): 232 to 1,028 s each on 16 vCPUs (AMD EPYC, Intel Xeon)."]}